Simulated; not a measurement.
{"material": "amorphous SiO₂/largely crystalline HfO₂ with an oxide layer of 75% Sr and 25% Y", "family": "dipole layers between amorphous silica and largely crystalline hafnia", "design": {"dopant": "Y", "codopant": "Sr", "share": 75}, "added_cations_1e14_per_cm2": {"Sr": 5.44, "Y": 1.81}, "method": "Learned potentials made this structure. NEP89 quenched the two films, and PET-MAD relaxed them, and then, with every mass set to 25 u, melted the middle of the stack at 5000 K, held it at 3200 K for 4.5 ps, cooled it to 1400 K in 9 ps and then to 100 K, and relaxed it. r²SCAN at 500 eV (PAW, Γ point, dipole correction) then relaxed it for up to 12 steps, towards 0.12 eV/Å. Atoms tagged 0 stayed where the potentials put them, and those tagged 2 moved as one body. The undoped stacks' and crystalline oxides' values were calculated beforehand in the DFT code, with the same PAW files. A threshold shift is the vacuum step of a blank, which is the same stack with a layer of HfO₂, less this stack's.", "check_against_measurements": "This method missed its check: for six elements, differences between mean shifts were 0.32 V off, where 0.25 was allowed and predicting no change gives 0.44. That supports a large change's direction, and not its size. The other quantities are unchecked. Measured with Sr alone, in other stacks: the most negative of five caps of unknown dose (Kirsch et al., Applied Physics Letters, 2008), whose shifts were 0.25 to 0.6 V in size (Sivasubramani et al., VLSI Symposium 2007). Measured with Y alone, in other stacks: −0.14 V for 0.1 nm of its oxide, and −0.22 V for 0.7 nm (Zheng et al., IEEE Transactions on Electron Devices, 2022).", "limits": "There is no silicon channel, gate metal or fixed charge, and the layer was put at the interface by hand. The potentials have no explicit long-range electrostatics. PET-MAD's energies favour large dipoles more than r²SCAN's do, so it probably exaggerates differences between layers. The slab's free faces can set its gap. The melt's height is fixed by an assumed volume for each oxide, which the added thickness mostly repeats.", "note": "This is one small glass. Its step scatters from glass to glass by 0.6 to 1.2 V, depending on the layer, so only the mean of many is a prediction. A state's shares are as the DFT code divides it among the atoms, and another division would give other shares.", "zero_of_the_shifts": "The blank only adds HfO₂ to HfO₂, which should shift nothing, yet its vacuum step lies 0.26 ± 0.05 V from that of the stack with no layer, for an unknown cause. So the zero of these shifts is unsure by about that much, and those from the blank were mostly more negative than the measured ones.", "threshold_shift_of_all_cells_V": {"mean": -1.021, "standard_error": 0.069, "cells": 126, "mean_from_the_stack_with_no_layer": -0.76}, "r2SCAN": {"vacuum_step_hafnia_less_silica_eV": -1.289, "slab_gap_eV": 3.926, "highest_filled_state_shares": {"Si": 0.02, "O": 0.94, "Hf": 0.01, "Sr": 0.02, "Y": 0.01}, "lowest_empty_state_shares": {"Si": 0.0, "O": 0.4, "Hf": 0.6, "Sr": 0.0, "Y": 0.0}, "threshold_shift_V": -0.628, "largest_force_left_eV_per_angstrom": 0.06, "dopants": {"Sr": {"effective_coordination_number": 5.12, "oxygen_bond_angstrom": 2.548, "share_of_its_oxygens_on_Si": 0.57, "share_of_its_oxygens_on_Hf": 0.48}, "Y": {"effective_coordination_number": 5.36, "oxygen_bond_angstrom": 2.269, "share_of_its_oxygens_on_Si": 0.18, "share_of_its_oxygens_on_Hf": 0.82}}, "Si_O_Si_bridges": 43, "oxygens_on_one_Si": 10, "O_O_bonds": 0}, "structure_from_the_learned_potentials": {"cell_angstrom": [10.5, 10.5, 29.0], "elements": "Si Si O O Si O Si O O O O O Si O O O Si O O O O Si O O Si O O O O O Si O O O O O O Si O O Si O O O Si O O O O O O Si O Si O O O Si O Si Si O Si Si Si Si Si O Si O Si O O O O Hf O Hf O O Hf O O Hf Hf Hf O Hf Hf O Hf O O O O O O O O Hf Hf O O O Hf Hf O Hf O O O O O Hf O O Hf Hf O O O Hf O O O O O Hf O O O Hf Hf O O O O Hf Hf Hf O O O O Sr Sr O O Y Sr O Sr Y O O O Sr O O O Sr", "tags": "11101100101010010100111100111001100011101110011100100000011110100000011022212222111112112111122221212221221222112112221111211121112221221121212111111111111111111", "positions_angstrom": [[6.548, 6.364, 12.764], [0.108, 3.813, 11.372], [7.365, 6.349, 11.277], [8.092, 8.083, 7.716], [0.034, 2.027, 8.827], [7.573, 7.041, 13.838], [3.524, 4.917, 7.742], [3.116, 3.634, 6.797], [1.565, 9.278, 9.71], [4.098, 6.416, 5.25], [3.611, 3.13, 11.254], [0.769, 2.7, 5.821], [2.698, 8.851, 14.136], [2.774, 8.664, 6.22], [2.64, 6.227, 7.383], [5.956, 4.982, 13.21], [5.498, 5.743, 5.882], [10.198, 0.406, 8.928], [1.29, 6.825, 5.294], [4.812, 10.078, 5.814], [3.666, 5.94, 11.443], [3.048, 4.588, 10.823], [9.644, 8.066, 9.722], [3.452, 0.542, 10.638], [6.309, 0.128, 6.008], [5.06, 5.32, 7.388], [5.392, 7.573, 12.474], [3.97, 8.423, 10.329], [3.321, 4.605, 9.261], [6.863, 2.955, 7.451], [2.055, 2.389, 6.777], [5.091, 2.038, 9.143], [3.533, 7.871, 15.107], [10.346, 6.828, 7.635], [1.585, 2.335, 8.335], [8.13, 5.674, 8.729], [3.253, 10.345, 14.23], [7.186, 2.278, 11.176], [5.695, 1.73, 11.624], [6.619, 6.899, 5.826], [10.467, 9.562, 9.918], [10.132, 9.82, 11.447], [10.417, 2.566, 10.356], [3.594, 10.123, 8.249], [2.75, 7.057, 5.989], [7.574, 1.503, 9.758], [2.79, 8.18, 12.606], [1.055, 8.857, 14.306], [6.418, 1.572, 5.249], [9.166, 7.465, 5.394], [8.052, 2.109, 12.484], [3.431, 10.082, 6.642], [10.021, 4.987, 5.884], [7.791, 7.989, 6.109], [2.642, 0.963, 6.279], [6.151, 4.342, 5.275], [6.517, 0.387, 7.593], [3.948, 7.523, 11.698], [10.33, 7.752, 16.364], [3.13, 9.703, 9.743], [4.414, 1.853, 10.622], [9.66, 3.036, 7.804], [7.961, 5.151, 10.357], [9.029, 7.041, 8.555], [10.364, 6.546, 6.024], [6.956, 3.012, 5.818], [6.589, 1.735, 8.478], [8.534, 3.008, 5.422], [9.867, 3.431, 6.229], [7.101, 3.816, 10.545], [10.385, 9.112, 15.44], [7.341, 9.453, 5.556], [6.008, 7.435, 23.745], [8.4, 9.184, 21.738], [3.2, 0.434, 23.693], [5.51, 3.957, 18.004], [5.679, 2.185, 21.934], [9.817, 0.431, 22.223], [6.008, 0.435, 23.745], [3.151, 9.186, 21.736], [0.339, 7.535, 18.448], [9.634, 2.287, 18.066], [1.736, 1.598, 18.312], [3.078, 2.275, 19.624], [0.312, 4.06, 18.192], [7.152, 9.184, 23.323], [1.766, 3.939, 19.588], [8.141, 2.322, 19.494], [4.566, 7.435, 22.218], [6.927, 2.488, 17.828], [3.143, 9.06, 19.612], [3.938, 0.421, 20.096], [7.067, 7.567, 19.563], [5.679, 5.684, 21.933], [3.15, 2.186, 21.736], [0.758, 0.431, 23.749], [3.15, 5.688, 21.736], [1.478, 9.362, 18.466], [8.448, 3.936, 23.697], [8.133, 5.647, 19.574], [1.904, 5.682, 23.323], [6.008, 3.936, 23.747], [0.429, 9.183, 21.935], [4.361, 7.393, 20.081], [7.153, 5.684, 23.324], [1.903, 2.182, 23.323], [9.499, 5.727, 18.021], [7.153, 2.184, 23.324], [0.758, 3.933, 23.751], [3.199, 3.934, 23.692], [7.008, 4.004, 19.824], [4.226, 5.84, 18.003], [8.4, 2.186, 21.739], [5.597, 7.364, 18.18], [9.376, 9.2, 18.152], [3.2, 7.435, 23.694], [9.816, 7.432, 22.224], [4.567, 3.936, 22.219], [9.456, 4.93, 11.031], [9.55, 4.007, 20.0], [4.294, 3.992, 19.973], [2.917, 5.707, 19.577], [0.428, 5.683, 21.937], [5.578, 0.826, 15.709], [1.529, 5.863, 17.946], [9.585, 7.412, 20.086], [0.428, 2.183, 21.938], [10.354, 4.25, 14.651], [4.305, 2.197, 18.078], [4.496, 9.11, 18.107], [0.76, 7.432, 23.748], [1.905, 9.181, 23.322], [9.816, 3.932, 22.224], [9.683, 0.444, 20.078], [8.449, 7.435, 23.698], [8.449, 0.433, 23.696], [7.152, 0.396, 19.469], [8.238, 9.25, 19.723], [4.568, 0.436, 22.22], [0.129, 0.436, 18.154], [5.678, 9.185, 21.933], [1.834, 7.399, 19.901], [8.4, 5.687, 21.738], [1.47, 4.638, 11.144], [2.939, 5.69, 15.797], [9.87, 0.766, 13.178], [0.252, 0.052, 16.146], [6.61, 8.06, 16.625], [8.206, 6.634, 16.005], [5.75, 9.19, 14.616], [8.538, 4.543, 15.254], [6.484, 3.106, 14.557], [5.718, 0.567, 17.768], [0.519, 5.916, 14.164], [4.794, 3.932, 16.149], [6.859, 5.638, 17.808], [9.872, 7.575, 12.643], [9.071, 9.251, 14.524], [0.983, 3.715, 16.227], [0.108, 3.218, 12.89], [3.165, 1.602, 15.887]]}, "structure_after_r2SCAN": {"cell_angstrom": [10.5, 10.5, 29.0], "elements": "Si Si O O Si O Si O O O O O Si O O O Si O O O O Si O O Si O O O O O Si O O O O O O Si O O Si O O O Si O O O O O O Si O Si O O O Si O Si Si O Si Si Si Si Si O Si O Si O O O O Hf O Hf O O Hf O O Hf Hf Hf O Hf Hf O Hf O O O O O O O O Hf Hf O O O Hf Hf O Hf O O O O O Hf O O Hf Hf O O O Hf O O O O O Hf O O O Hf Hf O O O O Hf Hf Hf O O O O Sr Sr O O Y Sr O Sr Y O O O Sr O O O Sr", "tags": "11101100101010010100111100111001100011101110011100100000011110100000011022212222111112112111122221212221221222112112221111211121112221221121212111111111111111111", "positions_angstrom": [[6.483, 6.502, 12.613], [0.068, 3.863, 11.258], [7.312, 6.453, 11.14], [8.092, 8.083, 7.716], [0.026, 2.026, 8.797], [7.488, 7.281, 13.615], [3.524, 4.917, 7.742], [3.116, 3.634, 6.797], [1.522, 9.346, 9.681], [4.098, 6.416, 5.25], [3.534, 3.113, 11.245], [0.769, 2.7, 5.821], [2.599, 9.237, 13.846], [2.774, 8.664, 6.22], [2.64, 6.227, 7.383], [5.96, 5.093, 13.037], [5.498, 5.743, 5.882], [10.166, 0.419, 8.792], [1.29, 6.825, 5.294], [4.812, 10.078, 5.814], [3.509, 5.955, 11.501], [3.014, 4.59, 10.787], [9.649, 8.083, 9.698], [3.469, 0.503, 10.641], [6.309, 0.128, 6.008], [5.06, 5.32, 7.388], [5.283, 7.649, 12.339], [3.894, 8.345, 10.173], [3.462, 4.625, 9.272], [6.863, 2.955, 7.451], [2.055, 2.389, 6.777], [5.081, 2.03, 9.142], [3.411, 8.355, 14.918], [10.346, 6.828, 7.635], [1.585, 2.335, 8.335], [8.13, 5.674, 8.729], [3.15, 10.736, 13.798], [7.142, 2.358, 11.157], [5.676, 1.756, 11.619], [6.619, 6.899, 5.826], [10.422, 9.616, 9.825], [10.009, 9.957, 11.308], [10.376, 2.539, 10.337], [3.594, 10.123, 8.249], [2.75, 7.057, 5.989], [7.568, 1.548, 9.765], [2.717, 8.366, 12.421], [0.949, 9.278, 13.957], [6.418, 1.572, 5.249], [9.166, 7.465, 5.394], [8.049, 2.27, 12.443], [3.431, 10.082, 6.642], [10.021, 4.987, 5.884], [7.791, 7.989, 6.109], [2.642, 0.963, 6.279], [6.151, 4.342, 5.275], [6.517, 0.387, 7.593], [3.837, 7.552, 11.598], [10.406, 8.118, 16.063], [3.1, 9.698, 9.716], [4.389, 1.847, 10.617], [9.66, 3.036, 7.804], [7.889, 5.185, 10.318], [9.029, 7.041, 8.555], [10.364, 6.546, 6.024], [6.956, 3.012, 5.818], [6.589, 1.735, 8.478], [8.534, 3.008, 5.422], [9.867, 3.431, 6.229], [6.998, 3.872, 10.497], [10.319, 9.455, 15.147], [7.341, 9.453, 5.556], [5.929, 7.916, 23.354], [8.321, 9.665, 21.347], [3.121, 0.915, 23.301], [5.408, 4.429, 17.644], [5.6, 2.666, 21.543], [9.738, 0.912, 21.832], [5.928, 0.916, 23.354], [3.072, 9.666, 21.344], [0.287, 7.991, 18.124], [9.527, 2.749, 17.66], [1.601, 2.057, 18.013], [2.988, 2.744, 19.243], [0.244, 4.514, 17.881], [7.072, 9.665, 22.931], [1.696, 4.407, 19.264], [8.052, 2.777, 19.091], [4.487, 7.915, 21.827], [6.818, 2.944, 17.423], [3.06, 9.536, 19.23], [3.902, 0.898, 19.687], [6.984, 8.043, 19.177], [5.6, 6.165, 21.542], [3.071, 2.666, 21.345], [0.679, 0.912, 23.357], [3.071, 6.168, 21.345], [1.382, 9.841, 18.118], [8.369, 4.416, 23.306], [8.041, 6.116, 19.202], [1.824, 6.162, 22.932], [5.928, 4.416, 23.356], [0.349, 9.664, 21.544], [4.284, 7.866, 19.692], [7.074, 6.164, 22.932], [1.824, 2.663, 22.932], [9.427, 6.196, 17.693], [7.073, 2.664, 22.932], [0.679, 4.413, 23.36], [3.119, 4.415, 23.3], [6.934, 4.456, 19.438], [4.144, 6.294, 17.622], [8.321, 2.666, 21.348], [5.508, 7.824, 17.8], [9.287, 9.628, 17.742], [3.121, 7.916, 23.303], [9.736, 7.913, 21.832], [4.488, 4.416, 21.828], [9.374, 4.94, 10.995], [9.469, 4.458, 19.627], [4.225, 4.461, 19.591], [2.852, 6.174, 19.207], [0.349, 6.163, 21.545], [5.476, 1.232, 15.382], [1.452, 6.3, 17.628], [9.497, 7.901, 19.722], [0.348, 2.664, 21.547], [10.346, 4.592, 14.421], [4.17, 2.684, 17.666], [4.395, 9.564, 17.729], [0.68, 7.913, 23.357], [1.825, 9.662, 22.931], [9.736, 4.413, 21.833], [9.596, 0.902, 19.673], [8.37, 7.916, 23.307], [8.37, 0.914, 23.305], [7.071, 0.858, 19.07], [8.161, 9.711, 19.328], [4.488, 0.917, 21.829], [0.025, 0.895, 17.757], [5.599, 9.666, 21.541], [1.773, 7.874, 19.548], [8.321, 6.167, 21.347], [1.408, 4.651, 10.879], [2.846, 6.116, 15.451], [9.969, 0.976, 12.998], [0.111, 0.463, 15.746], [6.531, 8.53, 16.272], [8.173, 7.117, 15.726], [5.652, 9.606, 14.27], [8.579, 4.977, 15.067], [6.64, 3.391, 14.535], [5.558, 1.017, 17.46], [0.538, 6.218, 13.845], [4.737, 4.378, 15.788], [6.773, 6.105, 17.451], [9.711, 7.773, 12.422], [8.943, 9.43, 14.324], [1.01, 4.126, 15.952], [0.159, 3.373, 12.802], [3.208, 2.146, 15.35]]}, "run_times": ["melt and quench of 2 cells with the learned potential PET-MAD, 64 runs (161 atoms): 2,506 to 7,075 s each on 4 vCPUs (AMD EPYC, Intel Xeon).", "r²SCAN relaxation, 128 runs (161 atoms): 135 to 1,122 s each on 16 vCPUs (AMD EPYC, Intel Xeon).", "HSE06 single point, 4 runs (161 atoms): 545 to 1,214 s each on 16 vCPUs (AMD EPYC, Intel Xeon)."]}